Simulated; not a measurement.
{"formula": "Fe2Rh3Ir5", "space_group": "C2/m", "property": "relaxed structure and formation energy", "method": {"name": "r²SCAN", "program": "dft", "known_error": "On magnetic metals in our tests, it missed measured formation enthalpies by 0.08 eV per atom and volumes by 2% on average. Its competing phases and elements may have used any of our builds. Put on one zero, their energies agreed within 0.13 meV per atom in nine of ten, but about one magnetic run in fifty ended in another state."}, "notes": ["A learned potential took the relaxation's first steps, and DFT finished it. No distortion of lower symmetry was looked for, except any that an order of spins or orbitals brings, so the crystal may be unstable against one.", "The values with spin–orbit coupling rest on a further run, with no atom moved and the spins started along c. All the others leave it out.", "The hull is built from a list of measured and predicted phases of these elements, in the same method. Most of those were relaxed by a learned potential and then loosely by DFT, which in a few left the potential's cell as it was.", "In our tests the cohesive energies of 22 transition metals missed by 0.4 eV per atom on average, and a compound carries its elements' errors in proportion.", "The states at the Fermi level are averaged over about 0.1 eV.", "A label such as Rh1 counts that element's sites, in the structure's order.", "The formation energy is relative to ferromagnetic bcc Fe, fcc Rh and fcc Ir.", "Our list of phases has no other structure of this formula, so none was compared.", "r²SCAN puts the magnetic metals Cr, Fe and Co too low in energy beside many of their compounds, so one that has been made can seem unstable, most of all where that element is among its competing phases. In our tests, the formation energies of CoSb, Co₂P, Zr₂Co, HfCo₂, FeGe, FeSi and Cr₃Si lay about 0.1 to 0.2 eV per atom above measured ones, but those of Pt's alloys with Cr or Fe (CrPt₃, FePt, FePt₃ and Fe₃Pt) lay about as far below.", "r²SCAN can give a metal moments that are too large, or that the real one lacks, and can choose the wrong order."], "structure": {"cell": {"a": 8.447, "b": 3.816, "c": 8.525, "beta": 90.95}, "sites": [["Fe", "4i", 0.1931, 0, 0.6008], ["Rh", "2a", 0, 0, 0], ["Rh", "4i", 0.1053, 0, 0.304], ["Ir", "2d", 0, 0.5, 0.5], ["Ir", "4i", 0.2955, 0, 0.8951], ["Ir", "4i", 0.4046, 0, 0.1998]], "relaxed_in": "r²SCAN", "before_relaxation": {"source": "a calculated one from the Alexandria database", "space_group": "C2/m", "cell": {"a": 8.536, "b": 3.833, "c": 8.554, "beta": 90.58}, "sites": [["Fe", "4i", 0.1947, 0, 0.6016], ["Rh", "2a", 0, 0, 0], ["Rh", "4i", 0.1056, 0, 0.3067], ["Ir", "2d", 0, 0.5, 0.5], ["Ir", "4i", 0.2956, 0, 0.896], ["Ir", "4i", 0.4024, 0, 0.2031]]}}, "values": {"formation_energy_eV_per_atom": -0.078, "energy_above_hull_meV_per_atom": 30, "cohesive_energy_eV_per_atom": 6.21, "band_gap_eV": 0.0, "states_at_fermi_level_per_eV_per_atom": 0.82, "unenhanced_sommerfeld_coefficient_mJ_per_K2_per_mol_of_atoms": 1.94, "density_g_per_cm3": 16.7, "volume_Å3_per_atom": 13.74, "magnetic_order": "antiferromagnetic", "kind_of_order_is_decided_in_this_method": true, "net_moment_μB_per_formula_unit": 0.0, "formation_energy_with_spin_orbit_eV_per_atom": -0.085, "band_gap_with_spin_orbit_eV": 0.0, "states_at_fermi_level_with_spin_orbit_per_eV_per_atom": 0.83, "dimensions_of_bonding": 3, "is_polar": false, "nearest_neighbours_Å": {"Fe–Rh": 2.63, "Fe–Ir": 2.64, "Ir–Ir": 2.67, "Rh–Ir": 2.67}, "neighbours": {"Fe": "4 Rh (1 at 2.63, 1 at 2.66 and 2 at 2.67 Å), 6 Ir (3 at 2.64, 2 at 2.69 and 1 at 2.74 Å) and 2 Fe at 2.75 Å [cuboctahedron]", "Rh1": "10 Ir (2 at 2.67, 4 at 2.69 and 4 at 2.72 Å) and 2 Rh at 2.73 Å [cuboctahedron]", "Rh2": "4 Fe (1 at 2.63, 1 at 2.66 and 2 at 2.67 Å), 7 Ir (3 at 2.69 and 4 at 2.70 Å) and 1 Rh at 2.73 Å [cuboctahedron]", "Ir1": "6 Fe (4 at 2.64 and 2 at 2.74 Å), 2 Ir at 2.67 Å and 4 Rh at 2.70 Å [cuboctahedron]", "Ir2": "1 Fe at 2.64 Å, 5 Rh (1 at 2.67, 2 at 2.70 and 2 at 2.72 Å) and 6 Ir (3 at 2.67, 2 at 2.73 and 1 at 2.74 Å) [cuboctahedron]", "Ir3": "5 Ir (4 at 2.67 and 1 at 2.74 Å), 5 Rh at 2.69 Å and 2 Fe at 2.69 Å [cuboctahedron]"}, "lowest_mixture_of_other_formulas": [{"formula": "RhIr2", "space_group": "Immm", "share_of_atoms": 0.4, "formation_energy_eV_per_atom": -0.027, "structure_is_from": "Alexandria"}, {"formula": "FeRh", "space_group": "Pm-3m", "share_of_atoms": 0.333, "formation_energy_eV_per_atom": -0.235, "structure_is_from": "the Materials Project"}, {"formula": "FeIr7", "space_group": "Fm-3m", "share_of_atoms": 0.267, "formation_energy_eV_per_atom": -0.071, "structure_is_from": "Alexandria"}], "energy_above_that_mixture_meV_per_atom": 30}, "run_times": {"relaxation_and_ground_state": ["The learned potential PET-OMat, first guess at the structure, which DFT may not use (10 atoms): 8 s on 4 vCPUs (AMD EPYC).", "r²SCAN single point, 2 runs (10 atoms): 17 s (72 k-points, spin-polarised) and 19 s (320 k-points, light settings) on 4 vCPUs (AMD EPYC).", "r²SCAN single point, 17 runs (spin-polarised): from 11 s (10 atoms, 320 k-points, light settings) to 79 s (20 atoms, 324 k-points) on 16 vCPUs (AMD EPYC), summing to 7.3 min.", "r²SCAN relaxation, 3 runs (spin-polarised): from 24 s (10 atoms, 300 k-points, 6 steps) to 65 s (20 atoms, 144 k-points, 5 steps) on 16 vCPUs (AMD EPYC), summing to 2.1 min.", "r²SCAN single point with band energies, 2 runs (20 atoms, 324 k-points, bands at 194 k-points, spin-polarised): 1.8 to 2.4 min each on 16 vCPUs (AMD EPYC).", "r²SCAN single point with density of states (20 atoms, 72 k-points, 576-point k-mesh for the density of states, spin-polarised): 77 s on 16 vCPUs (AMD EPYC).", "r²SCAN+SOC single point with density of states (20 atoms, 72 k-points, 576-point k-mesh for the density of states): 4.1 min on 16 vCPUs (AMD EPYC).", "Together these used 5.1 vCPU-hours."]}}